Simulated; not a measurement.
{"formula": "La3Te4", "space_group": "I-43d", "property": "shifts of the vibrations at Γ with pressure", "method": {"name": "harmonic modes at Γ, from force constants by displacements in r²SCAN+rVV10, in cells with 2% less and more volume, with the shape and atoms relaxed", "program": "The DFT code, with our own scripts for the modes and their slopes", "known_error": "In our only test on a metal, Sb, the slope was nearly twice the measured one, while in 14 insulators without moments, half of 62 measured slopes, all under 10 cm⁻¹ per GPa, were met within 0.4."}, "notes": ["A Grüneisen parameter is −d ln ν/d ln V, and a slope is that times the frequency over the bulk modulus, both at zero pressure and 0 K.", "In our tests, two codes' Grüneisen parameters differed by up to 0.15 for lines above 170 cm⁻¹, and mostly by up to 0.4 for those from 90 to 150, and none under 90 was compared. For a line near 90 cm⁻¹ that pressure softens fast, they were −5.9 and −4.4.", "In our tests on 20 non-magnetic metals in r²SCAN, 1.5 times the k-points along each axis changed the highest line's Grüneisen parameter by 3% or less in 18, and by 10 and 14% in the other two.", "The k-points can move a metal's low modes far: in our tests a denser mesh raised one by half in one metal, and made a large imaginary one real in another.", "The values leave out spin–orbit coupling."], "caution": "Some of these results are doubtful; see the notes after them.", "values": {"highest_mode_slope_cm-1_per_GPa": 4.6, "highest_mode_gruneisen_parameter": 2.0, "least_gruneisen_parameter_of_modes_from_50_cm-1": 0.9, "modes": [{"frequency_cm-1": 55, "symmetry": "E", "allowed_in": "Raman", "gruneisen_parameter": 5.1, "slope_cm-1_per_GPa": 5.0, "kinetic_energy_and_motion": "La 95%"}, {"frequency_cm-1": 64, "symmetry": "T1", "allowed_in": "neither Raman nor infrared", "gruneisen_parameter": 1.9, "slope_cm-1_per_GPa": 2.2, "kinetic_energy_and_motion": "Te 60%, La 40%"}, {"frequency_cm-1": 65, "symmetry": "T2", "allowed_in": "Raman and infrared", "gruneisen_parameter": 4.2, "slope_cm-1_per_GPa": 4.9, "kinetic_energy_and_motion": "La 56%, Te 44%"}, {"frequency_cm-1": 70, "symmetry": "T2", "allowed_in": "Raman and infrared", "gruneisen_parameter": 3.4, "slope_cm-1_per_GPa": 4.3, "kinetic_energy_and_motion": "La 63%, Te 37%"}, {"frequency_cm-1": 71, "symmetry": "T1", "allowed_in": "neither Raman nor infrared", "gruneisen_parameter": 0.9, "slope_cm-1_per_GPa": 1.1, "kinetic_energy_and_motion": "Te 60%, La 40%"}, {"frequency_cm-1": 79, "symmetry": "A2", "allowed_in": "neither Raman nor infrared", "gruneisen_parameter": 1.5, "slope_cm-1_per_GPa": 2.2, "kinetic_energy_and_motion": "La 81%, Te 19%"}, {"frequency_cm-1": 94, "symmetry": "A1", "allowed_in": "Raman", "gruneisen_parameter": 2.2, "slope_cm-1_per_GPa": 3.7, "kinetic_energy_and_motion": "Te 100%"}, {"frequency_cm-1": 100, "symmetry": "T2", "allowed_in": "Raman and infrared", "gruneisen_parameter": 1.8, "slope_cm-1_per_GPa": 3.2, "kinetic_energy_and_motion": "Te 54%, La 46%"}, {"frequency_cm-1": 105, "symmetry": "T1", "allowed_in": "neither Raman nor infrared", "gruneisen_parameter": 1.6, "slope_cm-1_per_GPa": 3.0, "kinetic_energy_and_motion": "Te 58%, La 42%"}, {"frequency_cm-1": 115, "symmetry": "T2", "allowed_in": "Raman and infrared", "gruneisen_parameter": 1.8, "slope_cm-1_per_GPa": 3.6, "kinetic_energy_and_motion": "Te 72%, La 28%"}, {"frequency_cm-1": 119, "symmetry": "E", "allowed_in": "Raman", "gruneisen_parameter": 1.7, "slope_cm-1_per_GPa": 3.5, "kinetic_energy_and_motion": "Te 99%"}, {"frequency_cm-1": 123, "symmetry": "T1", "allowed_in": "neither Raman nor infrared", "gruneisen_parameter": 2.1, "slope_cm-1_per_GPa": 4.5, "kinetic_energy_and_motion": "Te 59%, La 41%; stretches La–Te"}, {"frequency_cm-1": 123, "symmetry": "A2", "allowed_in": "neither Raman nor infrared", "gruneisen_parameter": 2.4, "slope_cm-1_per_GPa": 5.3, "kinetic_energy_and_motion": "Te 81%, La 19%; stretches La–Te"}, {"frequency_cm-1": 126, "symmetry": "T2", "allowed_in": "Raman and infrared", "gruneisen_parameter": 2.1, "slope_cm-1_per_GPa": 4.6, "kinetic_energy_and_motion": "La 62%, Te 38%; stretches La–Te"}, {"frequency_cm-1": 128, "symmetry": "E", "allowed_in": "Raman", "gruneisen_parameter": 1.6, "slope_cm-1_per_GPa": 3.7, "kinetic_energy_and_motion": "Te 96%"}, {"frequency_cm-1": 128, "symmetry": "T1", "allowed_in": "neither Raman nor infrared", "gruneisen_parameter": 2.0, "slope_cm-1_per_GPa": 4.6, "kinetic_energy_and_motion": "Te 62%, La 38%; stretches La–Te"}], "bulk_modulus_GPa": 56}, "measured": ["Measured: bulk modulus 50 GPa (experimental value quoted in Table 1)."], "structure": {"cell": {"a": 9.657}, "sites": [["La", "12a", 0.375, 0, 0.25], ["Te", "16c", 0.0755, 0.0755, 0.0755]], "relaxed_in": "r²SCAN+rVV10", "starting_structure": "a measured one from the Crystallography Open Database"}, "ground_state": {"method": "r²SCAN+rVV10", "program": "dft", "energy_above_hull_meV_per_atom": 1, "magnetic_order": "none"}, "notes_on_the_results": {"notes": ["If it's really a metal, free electrons largely hide the infrared lines.", "A separate calculation of its harmonic spectrum, by frozen waves, found no imaginary mode at its own wavevectors."]}, "run_times": {"this_property": ["r²SCAN+rVV10 relaxation in a fixed cell, 3 runs (14 atoms, 6×6×6 k-mesh): from 17 s (2 steps) to 27 s (3 steps) on 16 vCPUs (AMD EPYC), summing to 66 s.", "r²SCAN+rVV10 finite-difference Γ-point phonons with their ground state, 3 runs (14 atoms, 6×6×6 k-mesh): 5.5 to 6.3 min each on 16 vCPUs (AMD EPYC), summing to 17 min.", "Together these used 5.0 vCPU-hours."]}}